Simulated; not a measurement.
{"formula": "BaBiAtO6", "space_group": "P312", "property": "relaxed structure and formation energy", "method": {"name": "r²SCAN", "program": "dft", "known_error": "On oxides and halides in our tests, it missed measured formation enthalpies by 0.07 eV per atom and volumes by 1% on average."}, "notes": ["A learned potential took the relaxation's first steps, and DFT finished it. No distortion of lower symmetry was looked for, except any that an order of spins or orbitals brings, so the crystal may be unstable against one.", "The values with spin–orbit coupling rest on a further run, with no atom moved. All the others leave it out. In our tests on four compounds of Pb, formation energies lay 0.12 eV per atom below measured enthalpies on average without the coupling, and 0.03 below with it.", "The hull is built from a list of measured and predicted phases of these elements, in the same method. Most of those were relaxed by a learned potential and then loosely by DFT, which in a few left the potential's cell as it was.", "Our list of phases has no other structure of this formula, so none was compared.", "Nearly all the compounds of At from which the hull is built are copies of like elements' compounds, so a missing competing phase is likelier than usual.", "Spin–orbit coupling, left out unless a result names it, is strong in At. In our r²SCAN tests it raised four astatides' formation energies by 0.2 eV per At atom, lowered KAtF₄'s by as much, and narrowed the astatides' gaps by up to 0.9 eV.", "Astatine has no stable isotope, so this crystal is radioactive."], "structure": {"cell": {"a": 5.74, "c": 5.669}, "sites": [["Ba", "1a", 0, 0, 0], ["Bi", "1d", "1/3", "2/3", 0.5], ["At", "1f", "2/3", "1/3", 0.5], ["O", "6l", 0.007, 0.3841, 0.7067]], "relaxed_in": "r²SCAN", "before_relaxation": {"source": "a guess, made by putting other elements into another crystal's structure, with its cell estimated from like compounds, by learned potentials and a fit to DFT's volumes", "space_group": "P312", "cell": {"a": 5.769, "c": 5.56}, "sites": [["Ba", "1a", 0, 0, 0], ["Bi", "1d", "1/3", "2/3", 0.5], ["At", "1f", "2/3", "1/3", 0.5], ["O", "6l", 0.0063, 0.3828, 0.7114]]}}, "values": {"formation_energy_eV_per_atom": -1.267, "energy_above_hull_meV_per_atom": 32, "band_gap_eV": 2.16, "gap_is_direct": false, "least_direct_gap_eV": 2.39, "density_g_per_cm3": 6.7, "volume_Å3_per_atom": 17.97, "magnetic_order": "none", "formation_energy_with_spin_orbit_eV_per_atom": -1.143, "band_gap_with_spin_orbit_eV": 2.16, "least_direct_gap_with_spin_orbit_eV": 2.2, "dimensions_of_bonding": 3, "is_polar": false, "nearest_neighbours_Å": {"Bi–O": 2.12, "At–O": 2.17, "Ba–O": 2.75}, "neighbours": {"Ba": "6 O at 2.75 Å [BaO₆ octahedron, angles 87 to 94°]", "Bi": "6 O at 2.12 Å [BiO₆ octahedron, angles 80 to 97°]", "At": "6 O at 2.17 Å", "O": "1 Bi at 2.12 Å, 1 At at 2.17 Å (Bi–O–At 101°) and 1 Ba at 2.75 Å"}, "lowest_mixture_of_other_formulas": [{"formula": "BaAt2O6", "space_group": "C2/c", "share_of_atoms": 0.5, "formation_energy_eV_per_atom": -1.101, "structure_is_by_analogy": true}, {"formula": "BaBi2O6", "space_group": "P-31m", "share_of_atoms": 0.5, "formation_energy_eV_per_atom": -1.497, "structure_is_by_analogy": true}], "energy_above_that_mixture_meV_per_atom": 32}, "notes_on_the_results": {"notes": ["Through its 6 O, Ba shares corners with 6 Bi and 6 At. Through its 6 O, Bi shares edges with 3 At, and corners with 6 Ba. Through its 6 O, At shares edges with 3 Bi, and corners with 6 Ba.", "The formation energy is relative to bcc Ba, rhombohedral Bi, solid At₂ (a calculated form, as the solid has never been made) and O₂ molecules.", "The relaxed crystal is itself among the listed phases, one built by analogy with a form of BaBiIO₆.", "No moments survive from a start with parallel spins.", "The band gap is indirect, from a point near k = (0.66, −0.33, 0.49) to Γ. The least direct gap lies at a point near k = (0.32, 0.32, 0.31). Here k is in the reciprocal axes of the conventional cell.", "Without spin–orbit coupling, a wide gap in r²SCAN of an oxide of Bi is typically within about 10% of the measured edge of absorption."]}, "run_times": {"relaxation_and_ground_state": ["The learned potential PET-MAD, first guess at the structure, which DFT may not use (9 atoms): 18 s on 4 vCPUs (Intel Xeon).", "r²SCAN single point, 3 runs (9 atoms): from 12 s (4×4×4 k-mesh) to 28 s (7×7×7 k-mesh) on 4 vCPUs (Intel Xeon), summing to 66 s.", "r²SCAN relaxation (9 atoms, 4×4×4 k-mesh, 7 steps): 49 s on 4 vCPUs (Intel Xeon).", "r²SCAN single point with band energies, 3 runs (9 atoms, 4×4×4 k-mesh): from 14 s (bands at 67 k-points) to 24 s (bands at 34 k-points) on 4 vCPUs, summing to 54 s.", "r²SCAN+SOC single point with band energies (9 atoms, 4×4×4 k-mesh, bands at 11 k-points): 83 s on 4 vCPUs (Intel Xeon).", "Together these used 18 vCPU-minutes."]}}